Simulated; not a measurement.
{"defect": "Nb in place of Hf", "place": "3.2 Å from the electrode's outer plane at interface 1, in the monoclinic HfO₂", "stack": "monoclinic HfO₂(010) between Mo(110) electrodes with 5.6 more O per nm²", "series": ["Nb in place of the oxide's cation, in a stack of monoclinic HfO₂(010) between Mo(110) electrodes with 5.6 more O per nm², by its depth", "Impurities in place of the oxide's cation at interface 1, in a stack of monoclinic HfO₂(010) between Mo(110) electrodes with 5.6 more O per nm², by the element", "Nb in place of the oxide's cation at the interface, for monoclinic HfO₂ between electrodes, by the electrode"], "model": "The clean cell has 255 atoms and an area of 107 Å², with sides of 10.6 and 10.2 Å. It repeats the electrode and the oxide with no vacuum, so it's a shorted capacitor with two interfaces, whose outer planes of metal are 21.5 Å apart. The electrode is 5 atomic planes of bcc Mo(110). It's strained by +2.5% and −1.0% in the plane, to fit the oxide, which has r²SCAN's lattice. The oxide has 6 O atoms beyond its formula for each interface. From interface 1 to 2, its planes of 8 cations have 14, 16, 16, 16, 16, 16, 16 and 14 O atoms before, between and after them. The learned potential PET-MAD annealed its faces from 2200 K, with springs that kept the electrode whole and the layers from mixing. r²SCAN took the lowest of 3 such stacks, tried 14 local disturbances on it (none of the last round lowered it by over 0.06 eV), and relaxed its atoms and period. It is one model, and a real interface has many structures.", "method": "Plane-wave PAW DFT, with waves that fade out about a cutoff of 510 eV and end at 561, a shifted 2×2×1 k-mesh and 0.2 eV of Gaussian smearing, extrapolated to none. The meta-GGA r²SCAN relaxed all the atoms. The screened hybrid HSE06, the meta-GGA LAK and the GGA PBEsol are single points on its structures. Each functional's last run had a search for lower electronic states, and a free spin unless a note says otherwise. A hybrid gives the oxide the widest gap of these, and is the least suited to the metal. The learned potential PET-MAD relaxed 13 starts at this site. r²SCAN relaxed 2 of the resulting forms. Before r²SCAN's lowest form was chosen, another learned potential relaxed 64 distortions of the best so far, and r²SCAN relaxed 2 of the new forms that it gave. The lattice is the clean stack's. Every formation energy includes r²SCAN's step to a 4×4×1 mesh, which is −0.00 eV. The oxide's band edges are its bulk's in the same functional, lined up by the potential at its inner atoms. The cell is neutral, so any charge on the defect comes from the electrodes, whose Fermi level sets it. Every value is for this cell's 9.4 × 10¹³ defects per cm², with no correction to a lone defect. Inside the oxide that density favours smaller charges, lowers a positive defect's levels and raises a negative one's. No value has vibrations or temperature.", "known_errors": "Against 10 measured barriers for electrons, in stacks with stoichiometric interfaces, HSE06 was 1.34 eV off on average (42% of their size), mostly too low. That failed our check, as it did no better between like cases than predicting no change. Against 8 measured barriers for electrons, in stacks with oxidised interfaces, HSE06 was 0.80 eV off on average (25% of their size), mostly too low. That failed our check, as it did no better between like cases than predicting no change. A defect's shift of the barrier had the measured sign in 9 of 9 cases in HSE06, as a median over sites, though 7 of those medians were under 0.1 eV. No formation energy or size of a shift was checked. Where this model's barriers differ from a real gate's, a defect inside the oxide can take another charge there, and its energy differs by about its charge times that. In r²SCAN, doubling the cell's area (at one k-point) lowered the formation energies of charged defects inside the oxide by 0.07 to 0.21 eV in HfO₂ (four cases, averaging 3.5% of their mean size) and by 0.4 to 0.5 eV in SiO₂ (three, 23%). It moved two in amorphous Al₂O₃ by −0.1 and +0.7 eV, the second of which had rebuilt the small cell's glass, and two at an interface by up to 0.06 eV. A harder search, from other random starts, agreed within 0.02 eV in 22 of 23 sampled cases, and lowered one O vacancy in a glass by 1.4 eV (23%). Both used only PET-MAD. Further starts from another learned potential lowered 5 of 50 cases by over 0.1 eV, by a median of 0.4 eV (19%) and up to 4.8, and the method says whether this case had those. No search annealed, so a lower form can still be missed, above all in a glass.", "conventions": "A formation energy exchanges atoms with bcc Nb and hcp Hf. A solid element has its r²SCAN structure and no spin, and a hybrid's energy for a metal is a doubtful zero. Edges and peaks count from the Fermi level, and the near atoms' places from the defect, with z rising through the oxide from interface 1 to 2. The barrier runs from the Fermi level to the oxide's conduction edge. The bands' shift fades towards a far electrode because the two are shorted. The barrier's shift follows that of the bands back to the nearer interface, and a positive one raises the electrode's effective work function. A peak is one in the density of Kohn–Sham states on the oxide's atoms near the defect, between −5 and +2.8 eV, and isn't a charge transition level. An orbital of both spins that lay wholly on those atoms would count as two states.", "the_site_in_the_clean_stack_in_r²SCAN": [{"atom": "Hf91", "bonds_angstrom": ["O 2.04", "O 2.05", "O 2.08", "O 2.15", "O 2.15", "O 2.15", "O 2.27"], "bader_charge": 2.71}], "formation_energy_eV": {"HSE06": 2.89, "LAK": 2.7, "r²SCAN": 2.88, "PBEsol": 2.72}, "electron_barrier_of_the_clean_interface_eV": {"HSE06": 1.72, "LAK": 1.47, "r²SCAN": 1.32, "PBEsol": 1.06}, "shift_of_that_barrier_eV": {"HSE06": -0.2, "LAK": -0.15, "r²SCAN": -0.15, "PBEsol": -0.12}, "agreement_of_the_functionals": {"formation_energy": "the same sign in all, with a spread of 0.19 eV, or 7% of its mean size", "shift_of_the_barrier": "the same sign in all, with a spread of 0.08 eV, or 52% of its mean size"}, "relaxed_structure": {"r²SCAN": {"bonds_angstrom": {"Nb256": {"O79": 1.95, "O247": 1.97, "O107": 2.03, "O83": 2.03, "O101": 2.11, "O95": 2.12, "O97": 2.23}}, "largest_move_of_a_host_atom_angstrom": {"within 5 Å": 0.16, "beyond": 0.03}, "near_atoms_angstrom": {"Nb256": [0.0, 0.0, 0.0], "O79": [-1.25, -0.78, -1.27], "O247": [1.37, -0.65, -1.27], "O107": [-0.97, 1.14, 1.36], "O83": [0.12, 1.59, -1.26], "O101": [1.19, -1.31, 1.15], "O95": [1.62, 1.14, 0.75], "O97": [-1.41, -1.33, 1.1], "Hf87": [1.72, 2.78, -0.46], "Hf85": [2.45, -2.22, -0.47], "Hf110": [-2.66, 0.05, 2.13], "Hf111": [2.66, 0.05, 2.13], "Hf113": [-0.06, -2.21, 2.61], "Hf84": [-2.65, -2.16, -0.52], "O248": [0.68, -3.26, -1.05], "Mo61": [1.26, -0.67, -3.31], "Mo65": [-1.04, 1.47, -3.16]}}}, "other_minima_without_the_electronic_search": {"r²SCAN": [{"eV_higher": 0.43, "bonded_to": "six O"}, {"eV_higher": 0.95, "bonded_to": "seven O"}]}, "electrons": {"HSE06": {"oxide_edges_nearest_the_defect_in_the_clean_stack_eV": {"valence": -3.97, "conduction": 1.71}, "those_edges_as_the_layer_of_defects_shifts_them_eV": {"valence": -4.09, "conduction": 1.59}, "peaks_that_it_adds_in_that_gap": [{"eV": 1.01, "state": "empty", "states_on_the_near_atoms": 2.6, "mostly_on": ["Nb256"]}], "bader_electrons_gained_by_the_electrode": 0.33, "bader_charges": {"Nb256": 2.88, "O79": -1.25, "O247": -1.25, "O107": -1.34, "O83": -1.26, "O101": -1.36, "O95": -1.32}, "their_changes_from_the_clean_stack": {"O79": 0.06, "O247": 0.05, "O107": 0.05, "O83": 0.05, "O101": 0.04, "O95": 0.03}, "spin_on_the_near_atoms_muB": 0.0, "shift_of_the_oxide's_bands_eV_by_distance_from_that_interface": {"5 Å": -0.13, "8 Å": -0.12, "11 Å": -0.09, "14 Å": -0.06, "17 Å": -0.03}}, "LAK": {"oxide_edges_nearest_the_defect_in_the_clean_stack_eV": {"valence": -3.34, "conduction": 1.46}, "those_edges_as_the_layer_of_defects_shifts_them_eV": {"valence": -3.44, "conduction": 1.37}, "peaks_that_it_adds_in_that_gap": [{"eV": 0.72, "state": "empty", "states_on_the_near_atoms": 2.8, "mostly_on": ["Nb256"]}], "bader_electrons_gained_by_the_electrode": 0.33, "bader_charges": {"Nb256": 2.86, "O79": -1.26, "O247": -1.25, "O107": -1.34, "O83": -1.27, "O101": -1.36, "O95": -1.33}, "their_changes_from_the_clean_stack": {"O79": 0.06, "O247": 0.05, "O107": 0.05, "O83": 0.06, "O101": 0.04, "O95": 0.03}, "spin_on_the_near_atoms_muB": 0.0, "shift_of_the_oxide's_bands_eV_by_distance_from_that_interface": {"5 Å": -0.1, "8 Å": -0.1, "11 Å": -0.07, "14 Å": -0.05, "17 Å": -0.03}}, "r²SCAN": {"oxide_edges_nearest_the_defect_in_the_clean_stack_eV": {"valence": -3.27, "conduction": 1.31}, "those_edges_as_the_layer_of_defects_shifts_them_eV": {"valence": -3.36, "conduction": 1.22}, "peaks_that_it_adds_in_that_gap": [{"eV": 0.7, "state": "empty", "states_on_the_near_atoms": 2.7, "mostly_on": ["Nb256"]}], "bader_electrons_gained_by_the_electrode": 0.3, "bader_charges": {"Nb256": 2.8, "O79": -1.23, "O247": -1.23, "O107": -1.31, "O83": -1.24, "O101": -1.34, "O95": -1.3}, "their_changes_from_the_clean_stack": {"O79": 0.06, "O247": 0.04, "O107": 0.05, "O83": 0.05, "O101": 0.04, "O95": 0.03}, "spin_on_the_near_atoms_muB": 0.0, "shift_of_the_oxide's_bands_eV_by_distance_from_that_interface": {"5 Å": -0.09, "8 Å": -0.09, "11 Å": -0.07, "14 Å": -0.05, "17 Å": -0.02}}, "PBEsol": {"oxide_edges_nearest_the_defect_in_the_clean_stack_eV": {"valence": -2.92, "conduction": 1.05}, "those_edges_as_the_layer_of_defects_shifts_them_eV": {"valence": -2.99, "conduction": 0.98}, "peaks_that_it_adds_in_that_gap": [{"eV": 0.62, "state": "empty", "states_on_the_near_atoms": 2.5, "mostly_on": ["Nb256"]}], "bader_electrons_gained_by_the_electrode": 0.28, "bader_charges": {"Nb256": 2.66, "O79": -1.18, "O247": -1.17, "O107": -1.26, "O83": -1.18, "O101": -1.28, "O95": -1.24}, "their_changes_from_the_clean_stack": {"O79": 0.06, "O247": 0.04, "O107": 0.05, "O83": 0.05, "O101": 0.03, "O95": 0.03}, "spin_on_the_near_atoms_muB": 0.0, "shift_of_the_oxide's_bands_eV_by_distance_from_that_interface": {"5 Å": -0.07, "8 Å": -0.07, "11 Å": -0.06, "14 Å": -0.04, "17 Å": -0.02}}}, "run_times": ["search of the defect's forms with the learned potential PET-MAD (255 atoms): 102 s on 16 vCPUs (AMD EPYC).", "relaxation with r²SCAN, 5 runs (255 atoms): 154 to 676 s each on 16 vCPUs (AMD EPYC, Intel Xeon).", "single point with r²SCAN, 4 runs (255 atoms): 282 to 1,104 s each on 32 vCPUs (AMD EPYC, Intel Xeon).", "relaxations with a learned potential, and not DFT (255 atoms): 7 s on one shared H100.", "single point with HSE06 (255 atoms): 253 s on one H100.", "single point with HSE06 (255 atoms): 241 s on one H200.", "single point with LAK, 2 runs (255 atoms): 769 to 1,455 s each on 32 vCPUs (AMD EPYC).", "single point with PBEsol, 2 runs (255 atoms): 464 to 480 s each on 32 vCPUs (AMD EPYC)."]}